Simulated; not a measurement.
{"fragment": "Co(acac)2", "formula": "CoC10H14O4", "covered_by": "Si*, 6 in the cell, or 4.0 a nm²", "abbreviations": {"acac": "acetylacetonate, C5H7O2"}, "face": "CoSi₂(111)", "about": "Part of a network of reactions for the thermal atomic layer deposition of CoSi2 on itself. The slab was cut from the crystal at rev-vdW-DF2's lattice (a = 5.349 Å), and is 10.7 Å thick, with its lowest 50% of atoms held and Si outermost. In rev-vdW-DF2 it had the lowest surface energy of 18 endings of 9 low-index faces that aren't polar, each in its smallest cell, at chemical potentials midway between those of the film's equilibria with its two neighbouring solids. In rev-vdW-DF2's tests of this slab with Cl, CO and an adatom, a finer k-mesh than the energies' moved an energy of adsorption by up to 0.02 eV (1.6%), a wider cell (where the site was the same) by 0.01 eV (1.2%), and more held layers by 0.09 eV (7.5%), where the percentages are of those energies' mean size.", "method": "Plane-wave PAW DFT in our DFT code. rev-vdW-DF2 made the structures and vibrations, from starts that learned potentials proposed, and r²SCAN+rVV10, optB88-vdW and RPBE are single points on those structures. optB88-vdW is close kin to rev-vdW-DF2, so their agreement shows little. RPBE has no dispersion, so it binds large fragments too weakly, to the slab and to each other. A star marks what is adsorbed. Energies are electronic, with no zero-point energy unless they say so. PET-MAD ran with D3 dispersion. The slab is Co48Si96, with its lowest 72 atoms held, in a cell of 1.49 nm² by 30 Å, with a dipole correction. Its k-mesh is 2×2 shifted for structures and 3×3 shifted for energies, which are extrapolated from a Gaussian smearing of 0.2 eV. Each energy had a search for lower electronic states. rev-vdW-DF2's also tested for a magnet, and the other methods have spin only where it found one. In a bond or a structure the slab's atoms are marked (s) and the layer's (l), and z is from the slab's highest atom under the layer alone. Atoms count as bonded within 1.22 times the sum of their covalent radii plus 0.1 Å, and hollows of different stacking aren't told apart. Wavenumbers are with the slab held still, so by the reduced mass the stretch of a bond to one of its atoms is too low, by up to about half where that atom is much the lighter. The layer is held still too, so the stretch of a heavy atom's bond to one of its light atoms can be several times too low. The layer serves as the surface. Its atoms stay near their places in the lowest arrangement found in which all touch the slab, and none of the slab's moves by over about 1.8 Å. Each energy is taken against that layer alone. Whatever the equation names is added to the whole layer. Whether such a layer would form, or last at a process's temperature, isn't tested here.", "the_layer_alone_in_rev-vdW-DF2": {"copies_by_their_bonds": {"Si to 1 Co and 2 Si": 6}, "contacts_of_bonding_length_between_copies": {"Si–Si": 6}}, "known_errors": ["Against 9 binding energies of H, O and small molecules on Ru, Rh and Ir, derived from measurements, the mean absolute error was 0.33 eV (29% of the mean size) in rev-vdW-DF2, 0.49 (43%) in r²SCAN+rVV10, 0.33 (29%) in optB88-vdW and 0.29 (25%) in RPBE. In rev-vdW-DF2, all of them were too strong. RPBE's error is mostly that of NH₃ and two alkanes, which it binds too weakly or not at all. In rev-vdW-DF2, 7 differences between them of over 0.2 eV (0.61 on average) were 25% off, and 100% had the right sign. So rev-vdW-DF2 missed our pass mark (0.2 eV and 25%, with differences under 50% off and 85% right in sign). Trends between faces are barely tested. No measured case had a halogen, a precursor or a large ligand, or was on Mo or a compound.", "In all 26 whole reactions that were checked against tabulated enthalpies (of metal halides, carbonyls and RuO₄), all four methods put the way from the gaseous precursor to the film too far uphill, by a mean 1.6 to 1.9 eV a molecule (47% to 57% of the mean size). Their spread doesn't show this error, and how it's shared among the steps is unknown.", "That check is of clean faces. Among spectators only two values were checked, water's binding among O on Ru and CO's barrier to burning among O on Rh (with 0.44 of a layer, against the measured 0.5), and the mean absolute error was 0.18 eV (20% of the mean size) in rev-vdW-DF2, 0.33 (37%) in r²SCAN+rVV10, 0.18 (21%) in optB88-vdW and 0.27 (30%) in RPBE. These are too few for a pass.", "A lower arrangement may exist. A fragment that is no step's reactant has seldom had such a start.", "Of 161 random states and tops on covered faces, a search twice as long from another seed found one lower by over 0.1 eV for 29 (18%), by 1.12 eV at most, and only a higher one for 25. It found one for 1 of the 2 that had none.", "In 14 random cases with no spin in the narrower cells, VASP's r²SCAN+rVV10 gave the saddles' heights over their two ends within 0.008 eV of this program's on average (1.0% of their mean size), and 0.04 eV at worst."], "search": "The learned potential PET-MAD relaxed 112 starts, and then 96 changes to the lowest. The starts brought the free molecule down onto the layer, and as that could bond its centre to the surface, 72 more were docked. Another learned potential relaxed the lowest again, with more starts. DFT relaxed 4 of the proposed structures.", "reaction": "Co(acac)2(g) → Co(acac)2*", "its_energy_eV": {"covered": {"rev-vdW-DF2": -2.09, "r²SCAN+rVV10": -2.27, "optB88-vdW": -2.3, "RPBE": 0.08, "range": "2.38 eV, 141% of their mean size (0.21 eV without RPBE)", "signs": "differ, but only by RPBE's"}, "clean": {"rev-vdW-DF2": -1.98, "r²SCAN+rVV10": -2.17, "optB88-vdW": -1.99, "RPBE": 0.68}}, "rise_from_the_clean_face_eV": {"rev-vdW-DF2": -0.12, "r²SCAN+rVV10": -0.1, "optB88-vdW": -0.31, "RPBE": -0.6, "range": "0.50 eV, 177% of their mean size (0.21 eV without RPBE)", "signs": "agree"}, "in_rev-vdW-DF2": {"bonded": "Co to 1 Co and 2 Si; O to 1 Si (×2)", "bonded_on_the_clean_face": "Co to 1 Si; C to 1 Si (×2); O to 1 Co and 1 Si", "bonds_to_the_slab_Å": {"Co1–Si(s)": [2.32], "Co1–Si(l)": [2.35], "Co1–Co(s)": [2.79], "O7–Si(s)": [1.79], "O21–Si(s)": [1.83]}, "own_bonds_Å": {"C2–C6": 1.49, "Co1–O7": 2.22, "C6–O7": 1.36, "C6–C8": 1.36, "C8–C10": 1.44, "C10–C11": 1.51, "Co1–O15": 2.09, "C10–O15": 1.26, "C16–C20": 1.48, "C20–O21": 1.33, "C20–C22": 1.38, "C22–C24": 1.42, "C24–C25": 1.51, "Co1–O29": 1.97, "C24–O29": 1.26}, "bader_charge_e": -1.06, "bader_charges_e": {"Co1": 0.66, "C2": 0.02, "C6": 0.55, "O7": -1.32, "C8": -0.02, "C10": 0.86, "C11": -0.01, "O15": -1.12, "C16": -0.01, "C20": 0.62, "O21": -1.3, "C22": -0.04, "C24": 0.82, "C25": 0.01, "O29": -1.13}, "work_function_eV": {"the_layer_alone": 4.69, "with_it": 3.71}, "moment_of_the_cell_μB": 1.5, "structure_Å": "Co1 0.00 0.00 1.70; C2 0.07 -4.14 3.07; H3 -0.99 -3.95 3.33; H4 0.03 -4.84 2.21; H5 0.58 -4.62 3.91; C6 0.72 -2.87 2.66; O7 0.10 -2.22 1.64; C8 1.85 -2.38 3.24; H9 2.31 -2.99 4.03; C10 2.52 -1.15 2.89; C11 3.92 -0.94 3.41; H12 4.22 0.10 3.27; H13 4.00 -1.24 4.46; H14 4.61 -1.58 2.83; O15 2.03 -0.27 2.14; C16 -4.54 -0.65 2.65; H17 -4.97 0.16 2.03; H18 -4.74 -1.59 2.11; H19 -5.06 -0.67 3.62; C20 -3.08 -0.44 2.80; O21 -2.35 -0.42 1.69; C22 -2.53 -0.28 4.06; H23 -3.25 -0.31 4.88; C24 -1.17 -0.11 4.44; C25 -0.84 0.01 5.91; H26 -0.54 1.05 6.12; H27 -1.69 -0.24 6.56; H28 0.01 -0.63 6.14; O29 -0.18 -0.05 3.66; Co(s) -0.71 -0.68 -0.91; Si(s) 0.41 1.12 -0.29; Si(l) 0.15 2.35 1.71; Si(s) 0.31 -2.57 -0.10; Si(s) -2.87 -0.64 -0.05"}, "notes": ["Each method takes the free molecule at its own lowest spin, with 1 unpaired electron in rev-vdW-DF2, but 3 in r²SCAN+rVV10. On the surface they all began from rev-vdW-DF2's spin, so one that favours another may bind it too weakly, by up to several tenths of an eV.", "Co(acac)2* is bound differently on the clean face (Co to 1 Si; C to 1 Si (×2); O to 1 Co and 1 Si), so the two faces' values are of unlike states."], "run_times": ["a search for a fragment's layers with the learned potential PET-MAD (179 atoms): 16,302 s on 16 vCPUs (Intel Xeon).", "anneals by molecular dynamics, and relaxations with a learned potential, and not DFT (150 atoms): 169 s on one shared H100.", "relaxations with a learned potential, and not DFT, 2 runs (150 to 179 atoms): 1 to 60 s each on one shared H100.", "rev-vdW-DF2 relaxation of a slab in our DFT code, 8 runs (150 to 179 atoms): 124 to 2,112 s each on 16 vCPUs (AMD EPYC, Intel Xeon).", "rev-vdW-DF2 single point on a slab in our DFT code, with a search for lower electronic states, 4 runs (150 to 179 atoms): 66 to 885 s each on 16 vCPUs (AMD EPYC).", "a search for a fragment's poses with the learned potential PET-MAD (179 atoms): 4,616 s on 16 vCPUs (AMD EPYC).", "r²SCAN+rVV10 single point on a slab in our DFT code, with a search for lower electronic states (150 atoms): 309 s on 16 vCPUs (AMD EPYC).", "optB88-vdW single point on a slab in our DFT code, with a search for lower electronic states (150 atoms): 98 s on 16 vCPUs (AMD EPYC).", "RPBE single point on a slab in our DFT code, with a search for lower electronic states (150 atoms): 72 s on 16 vCPUs (AMD EPYC).", "rev-vdW-DF2 single point on a slab in our DFT code, with a search for lower electronic states (179 atoms): 719 s on 32 vCPUs (Intel Xeon).", "rev-vdW-DF2 force constants of an adsorbate by finite differences in our DFT code, 5 runs (179 atoms): 1,888 to 2,976 s each on 16 vCPUs (AMD EPYC, Intel Xeon).", "r²SCAN+rVV10 single point on a slab in our DFT code, with a search for lower electronic states (179 atoms): 2,837 s on 32 vCPUs (Intel Xeon).", "optB88-vdW single point on a slab in our DFT code, with a search for lower electronic states (179 atoms): 488 s on 32 vCPUs (AMD EPYC).", "RPBE single point on a slab in our DFT code, with a search for lower electronic states (179 atoms): 536 s on 32 vCPUs (Intel Xeon)."]}